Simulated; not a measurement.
{"material": "Al₀.₅Ga₀.₅N/Al₀.₃₁₂₅Ga₀.₆₈₇₅N on Al₀.₅Ga₀.₅N(0001)", "family": "junctions of wurtzite nitrides and oxides", "design": {"substrate": "Al0.5Ga0.5N", "face": "0001", "first": "Al0.5Ga0.5N", "second": "Al0.3125Ga0.6875N"}, "junction": "Al₀.₅Ga₀.₅N/Al₀.₃₁₂₅Ga₀.₆₈₇₅N on Al₀.₅Ga₀.₅N(0001)", "substrate": "Al0.5Ga0.5N", "face": "0001", "method": "VASP. Each layer is strained to the substrate's lattice and relaxed in r²SCAN+rVV10. Its band edges are HSE06's, plus the shift that spin–orbit coupling gives the valence edge in r²SCAN. A superlattice of the two, relaxed in r²SCAN, lines them up. An alloy's conduction edge is the centre of its lowest unfolded valley.", "check_against_measurements": {"summary": "Against ten measured wurtzite junctions, all with GaN or ZnO as one side, changes in the barrier for holes were worse than predicting none. That comes from ScAlN on GaN, which missed a second-hand value (Jin et al., 2020, as quoted by Lonergan et al., 2026) by 0.79 eV. Our DFT code gives the same barrier within 0.01, and the cause is unchecked. Scandium was left out of these rules after that was seen. The other nine missed by 0.07 on average, where their measured barriers average only 0.11 and none is over 0.25, so they miss the bar too. Of four barriers for electrons, two came out at about half the measured value, and one at over twice it. Larger barriers are unchecked, and the gaps weren't scored.", "properties": {"barrier for electrons": {"bar": "missed, with only four measured junctions against the six needed, which were 0.18 eV off on barriers that average 0.33", "least_change_taken_as_resolved": "0.35 eV"}, "barrier for holes": {"bar": "missed, with an error in a change of 0.25 eV, or 0.09 without one junction with scandium, where predicting no change has 0.17 and the bar is half of that", "least_change_taken_as_resolved": "0.35 eV"}}, "failed": {"barrier for holes, counting one junction with scandium, which was then left out of the family": "an error in a change of 0.25 eV, against a bar of 0.09 and 0.17 for predicting no change"}}, "limits": "The atoms are at rest and the interfaces abrupt. Each layer is taken as coherent and uniform, whether or not it could be grown so. This method's gaps are mostly too small, by up to about 0.3 eV in cubic III–V compounds, 0.5 in cubic II–VI ones and 0.9 in ZnO, so it can close a narrow gap that is really open. On this polar face the layers' polarisation gives them fields. The barriers are the steps at the interfaces, without those. An alloy's small cell can split its top valence bands without any strain, which lifts its valence edge. The small cell also mixes the valleys, so the conduction edge can lie 0.3 eV above the cell's lowest level, and is then uncertain by about 0.1. The line-up is the mean over two cuts of the alloy's cell, of which the first is shown.", "definition": "A barrier is the step in energy that a carrier meets in passing from the first layer into the second, as the mean of the superlattice's two interfaces. For electrons it is the second layer's conduction edge less the first's, and for holes the first layer's valence edge less the second's.", "barriers_eV": {"HSE06": {"electrons": -0.227, "holes": -0.162}, "HSE06 with spin–orbit coupling": {"electrons": -0.227, "holes": -0.163}}, "alignment_as_calculated": "of type I, with both carriers in the second layer, though its smaller barrier is near enough to zero for the method's error to change the type", "fields_along_0001_in_the_superlattices_layers_MV_per_cm": [0.7, -1.2], "first_layer": {"material": "Al0.5Ga0.5N", "cell": "one special quasirandom structure of 32 atoms", "unstrained_a_by_Vegards_law_A": 3.142, "mean_strain_in_plane_percent": 0.0, "strain_along_growth_axis_percent": 0.15, "mean_tensile_stress_in_plane_GPa": 0.3, "mean_bond_lengths_A": {"Al–N": 1.893, "Ga–N": 1.944}, "band_gap_eV": {"HSE06": 4.299, "HSE06 with spin–orbit coupling": 4.297}, "HSE06_valleys_above_conduction_edge_eV": {"Γ": [0.0], "U": [1.48, 1.49, 1.49], "K": [1.98], "M": [2.3, 2.32, 2.34]}, "r2SCAN_splitting_of_top_two_valence_bands_by_strain_and_the_cells_low_symmetry_eV": 0.024, "structure_before_relaxing": {"cell_A": [[6.284, 0.0, 0.0], [-3.142, 5.442, 0.0], [0.0, 0.0, 10.152]], "symbols": ["Al", "N", "Al", "N", "Ga", "N", "Ga", "N", "Al", "N", "Al", "N", "Ga", "N", "Ga", "N", "Al", "N", "Ga", "N", "Al", "N", "Ga", "N", "Ga", "N", "Al", "N", "Ga", "N", "Al", "N"], "positions_A": [[-0.0, 1.814, 1.269], [-0.0, 1.814, 3.172], [1.571, 0.907, 3.807], [1.571, 0.907, 0.634], [-0.0, 1.814, 6.345], [-0.0, 1.814, 8.248], [1.571, 0.907, 8.883], [1.571, 0.907, 5.71], [-1.571, 4.535, 1.269], [-1.571, 4.535, 3.172], [-0.0, 3.628, 3.807], [-0.0, 3.628, 0.634], [-1.571, 4.535, 6.345], [-1.571, 4.535, 8.248], [-0.0, 3.628, 8.883], [-0.0, 3.628, 5.71], [3.142, 1.814, 1.269], [3.142, 1.814, 3.172], [4.713, 0.907, 3.807], [4.713, 0.907, 0.634], [3.142, 1.814, 6.345], [3.142, 1.814, 8.248], [4.713, 0.907, 8.883], [4.713, 0.907, 5.71], [1.571, 4.535, 1.269], [1.571, 4.535, 3.172], [3.142, 3.628, 3.807], [3.142, 3.628, 0.634], [1.571, 4.535, 6.345], [1.571, 4.535, 8.248], [3.142, 3.628, 8.883], [3.142, 3.628, 5.71]]}, "structure_after_relaxing": {"cell_A": [[6.284, 0.0, 0.0], [-3.142, 5.442, 0.0], [0.0, 0.0, 10.167]], "symbols": ["Al", "N", "Al", "N", "Ga", "N", "Ga", "N", "Al", "N", "Al", "N", "Ga", "N", "Ga", "N", "Al", "N", "Ga", "N", "Al", "N", "Ga", "N", "Ga", "N", "Al", "N", "Ga", "N", "Al", "N"], "positions_A": [[0.003, 1.813, 1.282], [0.033, 1.831, 3.174], [1.575, 0.907, 3.775], [1.573, 0.905, 0.71], [0.009, 1.815, 6.326], [0.005, 1.814, 8.27], [1.578, 0.908, 8.913], [1.61, 0.925, 5.676], [-1.578, 4.533, 1.279], [-1.577, 4.535, 3.184], [-0.007, 3.627, 3.776], [-0.037, 3.609, 0.698], [-1.573, 4.536, 6.327], [-1.606, 4.519, 8.282], [-0.005, 3.63, 8.913], [-0.002, 3.63, 5.664], [3.139, 1.821, 1.272], [3.107, 1.838, 3.16], [4.708, 0.914, 3.797], [4.712, 0.948, 0.691], [3.134, 1.82, 6.333], [3.135, 1.855, 8.234], [4.705, 0.914, 8.898], [4.677, 0.927, 5.746], [1.58, 4.53, 1.274], [1.576, 4.497, 3.222], [3.148, 3.623, 3.791], [3.181, 3.605, 0.629], [1.575, 4.526, 6.337], [1.604, 4.513, 8.298], [3.146, 3.621, 8.898], [3.145, 3.586, 5.682]]}}, "second_layer": {"material": "Al0.3125Ga0.6875N", "cell": "one special quasirandom structure of 32 atoms", "unstrained_a_by_Vegards_law_A": 3.157, "mean_strain_in_plane_percent": -0.48, "strain_along_growth_axis_percent": 0.38, "mean_tensile_stress_in_plane_GPa": -2.0, "mean_bond_lengths_A": {"Al–N": 1.891, "Ga–N": 1.94}, "band_gap_eV": {"HSE06": 3.91, "HSE06 with spin–orbit coupling": 3.907}, "HSE06_valleys_above_conduction_edge_eV": {"Γ": [0.0], "U": [1.7, 1.7, 1.69], "K": [2.3], "M": [2.63, 2.64, 2.65]}, "r2SCAN_splitting_of_top_two_valence_bands_by_strain_and_the_cells_low_symmetry_eV": 0.011, "structure_before_relaxing": {"cell_A": [[6.284, 0.0, 0.0], [-3.142, 5.442, 0.0], [0.0, 0.0, 10.259]], "symbols": ["Al", "N", "Ga", "N", "Al", "N", "Ga", "N", "Al", "N", "Ga", "N", "Ga", "N", "Ga", "N", "Ga", "N", "Al", "N", "Ga", "N", "Ga", "N", "Al", "N", "Ga", "N", "Ga", "N", "Ga", "N"], "positions_A": [[-0.0, 1.814, 1.282], [-0.0, 1.814, 3.206], [1.571, 0.907, 3.847], [1.571, 0.907, 0.641], [-0.0, 1.814, 6.412], [-0.0, 1.814, 8.336], [1.571, 0.907, 8.977], [1.571, 0.907, 5.771], [-1.571, 4.535, 1.282], [-1.571, 4.535, 3.206], [-0.0, 3.628, 3.847], [-0.0, 3.628, 0.641], [-1.571, 4.535, 6.412], [-1.571, 4.535, 8.336], [-0.0, 3.628, 8.977], [-0.0, 3.628, 5.771], [3.142, 1.814, 1.282], [3.142, 1.814, 3.206], [4.713, 0.907, 3.847], [4.713, 0.907, 0.641], [3.142, 1.814, 6.412], [3.142, 1.814, 8.336], [4.713, 0.907, 8.977], [4.713, 0.907, 5.771], [1.571, 4.535, 1.282], [1.571, 4.535, 3.206], [3.142, 3.628, 3.847], [3.142, 3.628, 0.641], [1.571, 4.535, 6.412], [1.571, 4.535, 8.336], [3.142, 3.628, 8.977], [3.142, 3.628, 5.771]]}, "structure_after_relaxing": {"cell_A": [[6.284, 0.0, 0.0], [-3.142, 5.442, 0.0], [0.0, 0.0, 10.268]], "symbols": ["Al", "N", "Ga", "N", "Al", "N", "Ga", "N", "Al", "N", "Ga", "N", "Ga", "N", "Ga", "N", "Ga", "N", "Al", "N", "Ga", "N", "Ga", "N", "Al", "N", "Ga", "N", "Ga", "N", "Ga", "N"], "positions_A": [[-0.003, 1.813, 1.287], [-0.036, 1.794, 3.175], [1.562, 0.906, 3.84], [1.534, 0.891, 0.681], [-0.006, 1.812, 6.397], [-0.003, 1.817, 8.292], [1.561, 0.912, 8.992], [1.536, 0.925, 5.791], [-1.569, 4.536, 1.275], [-1.568, 4.537, 3.16], [0.0, 3.625, 3.828], [0.002, 3.624, 0.704], [-1.567, 4.534, 6.415], [-1.568, 4.533, 8.361], [0.002, 3.619, 9.006], [0.001, 3.589, 5.781], [3.144, 1.81, 1.29], [3.175, 1.791, 3.238], [4.722, 0.905, 3.833], [4.751, 0.888, 0.676], [3.149, 1.809, 6.403], [3.144, 1.813, 8.356], [4.722, 0.909, 8.994], [4.751, 0.925, 5.733], [1.569, 4.539, 1.286], [1.568, 4.577, 3.18], [3.141, 3.635, 3.828], [3.139, 3.666, 0.692], [1.569, 4.542, 6.405], [1.568, 4.535, 8.351], [3.14, 3.63, 9.006], [3.143, 3.631, 5.77]]}}, "superlattice_before_relaxing": {"cell_A": [[6.284, 0.0, 0.0], [-3.142, 5.442, 0.0], [0.0, 0.0, 30.654]], "symbols": ["Al", "N", "Al", "N", "Ga", "N", "Ga", "N", "Al", "N", "Al", "N", "Ga", "N", "Ga", "N", "Al", "N", "Ga", "N", "Al", "N", "Ga", "N", "Ga", "N", "Al", "N", "Ga", "N", "Al", "N", "Al", "N", "Al", "N", "Al", "N", "Al", "N", "Al", "N", "Ga", "N", "Ga", "N", "Al", "N", "Al", "N", "Ga", "N", "Al", "N", "Ga", "N", "Al", "N", "Ga", "N", "Ga", "N", "Ga", "N", "Ga", "N", "Al", "N", "Ga", "N", "Ga", "N", "Al", "N", "Ga", "N", "Ga", "N", "Ga", "N", "Al", "N", "Ga", "N", "Al", "N", "Ga", "N", "Ga", "N", "Al", "N", "Al", "N", "Ga", "N"], "positions_A": [[0.003, 1.813, 1.282], [0.033, 1.831, 3.174], [1.575, 0.907, 3.775], [1.573, 0.905, 0.71], [0.009, 1.815, 6.326], [0.005, 1.814, 8.27], [1.578, 0.908, 8.913], [1.61, 0.925, 5.676], [-1.578, 4.533, 1.279], [-1.577, 4.535, 3.184], [-0.007, 3.627, 3.776], [-0.037, 3.609, 0.698], [-1.573, 4.536, 6.327], [-1.606, 4.519, 8.282], [-0.005, 3.63, 8.913], [-0.002, 3.63, 5.664], [3.139, 1.821, 1.272], [3.107, 1.838, 3.16], [4.708, 0.914, 3.797], [4.712, 0.948, 0.691], [3.134, 1.82, 6.333], [3.135, 1.855, 8.234], [4.705, 0.914, 8.898], [4.677, 0.927, 5.746], [1.58, 4.53, 1.274], [1.576, 4.497, 3.222], [3.148, 3.623, 3.791], [3.181, 3.605, 0.629], [1.575, 4.526, 6.337], [1.604, 4.513, 8.298], [3.146, 3.621, 8.898], [3.145, 3.586, 5.682], [0.003, 1.813, 11.449], [0.033, 1.831, 13.342], [1.575, 0.907, 13.943], [1.573, 0.905, 10.877], [-1.578, 4.533, 11.447], [-1.577, 4.535, 13.351], [-0.007, 3.627, 13.943], [-0.037, 3.609, 10.865], [3.139, 1.821, 11.439], [3.107, 1.838, 13.327], [4.708, 0.914, 13.964], [4.712, 0.948, 10.859], [1.58, 4.53, 11.441], [1.576, 4.497, 13.389], [3.148, 3.623, 13.958], [3.181, 3.605, 10.796], [-0.003, 1.813, 16.538], [-0.036, 1.794, 18.426], [1.562, 0.906, 19.091], [1.534, 0.891, 15.932], [-0.006, 1.812, 21.648], [-0.003, 1.817, 23.543], [1.561, 0.912, 24.243], [1.536, 0.925, 21.042], [-1.569, 4.536, 16.526], [-1.568, 4.537, 18.411], [0.0, 3.625, 19.079], [0.002, 3.624, 15.955], [-1.567, 4.534, 21.666], [-1.568, 4.533, 23.612], [0.002, 3.619, 24.256], [0.001, 3.589, 21.032], [3.144, 1.81, 16.541], [3.175, 1.791, 18.489], [4.722, 0.905, 19.084], [4.751, 0.888, 15.927], [3.149, 1.809, 21.654], [3.144, 1.813, 23.607], [4.722, 0.909, 24.245], [4.751, 0.925, 20.984], [1.569, 4.539, 16.537], [1.568, 4.577, 18.431], [3.141, 3.635, 19.079], [3.139, 3.666, 15.943], [1.569, 4.542, 21.656], [1.568, 4.535, 23.602], [3.14, 3.63, 24.257], [3.143, 3.631, 21.021], [-0.003, 1.813, 26.806], [-0.036, 1.794, 28.695], [1.562, 0.906, 29.359], [1.534, 0.891, 26.2], [-1.569, 4.536, 26.794], [-1.568, 4.537, 28.679], [0.0, 3.625, 29.348], [0.002, 3.624, 26.224], [3.144, 1.81, 26.809], [3.175, 1.791, 28.757], [4.722, 0.905, 29.353], [4.751, 0.888, 26.195], [1.569, 4.539, 26.805], [1.568, 4.577, 28.7], [3.141, 3.635, 29.347], [3.139, 3.666, 26.212]]}, "superlattice_after_relaxing": {"cell_A": [[6.284, 0.0, 0.0], [-3.142, 5.442, 0.0], [0.0, 0.0, 30.654]], "symbols": ["Al", "N", "Al", "N", "Ga", "N", "Ga", "N", "Al", "N", "Al", "N", "Ga", "N", "Ga", "N", "Al", "N", "Ga", "N", "Al", "N", "Ga", "N", "Ga", "N", "Al", "N", "Ga", "N", "Al", "N", "Al", "N", "Al", "N", "Al", "N", "Al", "N", "Al", "N", "Ga", "N", "Ga", "N", "Al", "N", "Al", "N", "Ga", "N", "Al", "N", "Ga", "N", "Al", "N", "Ga", "N", "Ga", "N", "Ga", "N", "Ga", "N", "Al", "N", "Ga", "N", "Ga", "N", "Al", "N", "Ga", "N", "Ga", "N", "Ga", "N", "Al", "N", "Ga", "N", "Al", "N", "Ga", "N", "Ga", "N", "Al", "N", "Al", "N", "Ga", "N"], "positions_A": [[-0.002, 1.812, 1.262], [0.032, 1.832, 3.162], [1.576, 0.909, 3.77], [1.568, 0.904, 0.692], [0.01, 1.815, 6.333], [0.005, 1.814, 8.281], [1.578, 0.908, 8.928], [1.609, 0.927, 5.675], [-1.571, 4.538, 1.278], [-1.572, 4.536, 3.182], [-0.006, 3.626, 3.776], [-0.038, 3.61, 0.669], [-1.575, 4.536, 6.328], [-1.607, 4.519, 8.29], [-0.006, 3.63, 8.926], [-0.001, 3.629, 5.667], [3.145, 1.813, 1.25], [3.111, 1.834, 3.145], [4.708, 0.915, 3.798], [4.717, 0.947, 0.623], [3.133, 1.821, 6.338], [3.136, 1.856, 8.244], [4.704, 0.914, 8.917], [4.677, 0.927, 5.75], [1.571, 4.54, 1.266], [1.573, 4.5, 3.216], [3.148, 3.621, 3.78], [3.18, 3.614, 0.669], [1.576, 4.525, 6.343], [1.605, 4.514, 8.31], [3.146, 3.621, 8.914], [3.144, 3.585, 5.677], [0.004, 1.815, 11.472], [0.036, 1.837, 13.364], [1.568, 0.906, 13.977], [1.574, 0.905, 10.899], [-1.577, 4.531, 11.473], [-1.573, 4.532, 13.382], [-0.006, 3.624, 13.992], [-0.038, 3.609, 10.88], [3.138, 1.821, 11.471], [3.106, 1.839, 13.369], [4.715, 0.912, 13.99], [4.711, 0.948, 10.884], [1.577, 4.528, 11.466], [1.572, 4.491, 13.416], [3.147, 3.627, 13.995], [3.181, 3.604, 10.819], [0.004, 1.816, 16.504], [-0.031, 1.794, 18.4], [1.562, 0.904, 19.072], [1.537, 0.888, 15.875], [-0.006, 1.811, 21.636], [-0.004, 1.816, 23.539], [1.561, 0.912, 24.242], [1.536, 0.924, 21.031], [-1.569, 4.536, 16.489], [-1.568, 4.537, 18.383], [0.0, 3.624, 19.054], [-0.001, 3.625, 15.9], [-1.567, 4.534, 21.655], [-1.568, 4.533, 23.61], [0.002, 3.618, 24.254], [0.0, 3.588, 21.017], [3.137, 1.813, 16.52], [3.174, 1.792, 18.471], [4.724, 0.903, 19.055], [4.746, 0.889, 15.931], [3.151, 1.808, 21.64], [3.145, 1.813, 23.604], [4.722, 0.909, 24.247], [4.752, 0.925, 20.965], [1.569, 4.53, 16.504], [1.569, 4.573, 18.406], [3.142, 3.635, 19.056], [3.142, 3.664, 15.889], [1.569, 4.542, 21.641], [1.568, 4.536, 23.598], [3.139, 3.63, 24.254], [3.144, 3.631, 21.007], [-0.003, 1.814, 26.817], [-0.034, 1.793, 28.715], [1.564, 0.903, 29.377], [1.532, 0.892, 26.207], [-1.57, 4.536, 26.797], [-1.57, 4.539, 28.686], [-0.004, 3.628, 29.362], [0.003, 3.624, 26.232], [3.143, 1.811, 26.816], [3.175, 1.792, 28.771], [4.719, 0.907, 29.369], [4.751, 0.888, 26.206], [1.569, 4.538, 26.816], [1.569, 4.578, 28.721], [3.145, 3.636, 29.368], [3.138, 3.667, 26.217]]}, "run_times": ["r²SCAN+rVV10 relaxation of a strained layer in VASP, 2 runs (32 atoms): 1,103 to 1,162 s each on 16 vCPUs (Intel Xeon).", "r²SCAN and HSE06 levels of a strained layer in VASP, 2 runs (32 atoms): 1,408 to 1,710 s each on 16 vCPUs (AMD EPYC, Intel Xeon).", "r²SCAN levels of a strained layer, without and with spin–orbit coupling, in VASP, 2 runs (32 atoms): 687 to 774 s each on 16 vCPUs (AMD EPYC, Intel Xeon).", "r²SCAN relaxation of the superlattice in VASP, 2 runs (96 atoms): 1,023 to 1,719 s each on 60 vCPUs (AMD EPYC)."]}